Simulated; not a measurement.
{"formula": "SrNiIn", "space_group": "C2/m", "property": "relaxed structure and formation energy", "method": {"name": "r²SCAN", "program": "dft", "known_error": "On alloys and other crystals with few anions or none in our tests, it missed measured formation enthalpies by 0.05 eV per atom and volumes by 1.5% on average. Its competing phases and elements may have used any of our builds. Put on one zero, their energies agreed within 0.13 meV per atom in nine of ten, but about one magnetic run in fifty ended in another state."}, "notes": ["A learned potential took the relaxation's first steps, and DFT finished it. No distortion of lower symmetry was looked for, except any that an order of spins or orbitals brings, so the crystal may be unstable against one.", "The hull is built from a list of measured and predicted phases of these elements, in the same method. Most of those were relaxed by a learned potential and then loosely by DFT, which in a few left the potential's cell as it was.", "In our tests the cohesive energies of 22 transition metals missed by 0.4 eV per atom on average, and a compound carries its elements' errors in proportion.", "The states at the Fermi level are averaged over about 0.1 eV.", "The formation energy is relative to fcc Sr (ferromagnetic in r²SCAN, unlike the real metal; the moments lower that metal by about 8 meV per Sr atom), ferromagnetic fcc Ni and tetragonal In."], "values": {"formation_energy_eV_per_atom": -0.332, "energy_above_hull_meV_per_atom": 44, "cohesive_energy_eV_per_atom": 3.28, "band_gap_eV": 0.0, "states_at_fermi_level_per_eV_per_atom": 0.53, "unenhanced_sommerfeld_coefficient_mJ_per_K2_per_mol_of_atoms": 1.24, "density_g_per_cm3": 5.8, "volume_Å3_per_atom": 24.92, "magnetic_order": "none", "dimensions_of_bonding": 3, "is_polar": false, "nearest_neighbours_Å": {"Ni–Ni": 2.48, "Ni–In": 2.58, "Sr–Ni": 2.9}, "neighbours": {"Sr": "4 Ni (1 at 2.90, 1 at 3.25 and 2 at 3.34 Å) and 6 In (2 at 3.48, 2 at 3.54 and 2 at 3.55 Å)", "Ni": "2 Ni at 2.48 Å, 3 In (2 at 2.58 and 1 at 2.60 Å) and 4 Sr (1 at 2.90, 1 at 3.25 and 2 at 3.34 Å)", "In": "3 Ni (2 at 2.58 and 1 at 2.60 Å) and 6 Sr (2 at 3.48, 2 at 3.54 and 2 at 3.55 Å)"}, "shortest_distances_of_other_pairs_Å": {"In–In": 3.57}, "lowest_mixture_of_other_formulas": [{"formula": "SrIn", "space_group": "Fdd2", "share_of_atoms": 0.667, "formation_energy_eV_per_atom": -0.564, "structure_is_from": "the Materials Project"}, {"formula": "Ni", "share_of_atoms": 0.333}], "energy_above_that_mixture_meV_per_atom": 44}, "structure": {"cell": {"a": 12.744, "b": 4.216, "c": 5.669, "beta": 100.9}, "sites": [["Sr", "4i", 0.1218, 0, 0.3225], ["Ni", "4i", 0.2169, 0, 0.8964], ["In", "4i", 0.4016, 0, 0.1864]], "relaxed_in": "r²SCAN", "before_relaxation": {"source": "a calculated one from the Alexandria database", "space_group": "C2/m", "cell": {"a": 12.999, "b": 4.171, "c": 5.738, "beta": 101.29}, "sites": [["Sr", "4i", 0.1238, 0, 0.3186], ["Ni", "4i", 0.2202, 0, 0.891], ["In", "4i", 0.4041, 0, 0.1959]]}}, "notes_on_the_results": {"notes": ["Learned potentials relaxed some other structures of this formula and put them higher, and DFT didn't calculate them. The nearest is in space group Pnma, and is estimated to lie about 75 meV per atom higher.", "The relaxed crystal is itself among the listed phases, one from Alexandria.", "No lower state came from starting with parallel or opposed spins."]}, "run_times": {"relaxation_and_ground_state": ["The learned potential PET-OMat, first guess at the structure, which DFT may not use (6 atoms): 8 s on 4 vCPUs (AMD EPYC).", "r²SCAN single point, 10 runs (6 atoms): from 10 s (240 k-points, light settings) to 28 s (240 k-points, spin-polarised, light settings) on 4 vCPUs (AMD EPYC), summing to 2.8 min.", "r²SCAN single point, 4 runs (12 atoms, spin-polarised, light settings): from 8 s (120 k-points) to 15 s (144 k-points) on 16 vCPUs (AMD EPYC), summing to 42 s.", "r²SCAN relaxation, 2 runs (6 atoms, 5 steps): 13 s (270 k-points) and 16 s (588 k-points) on 16 vCPUs (AMD EPYC).", "r²SCAN single point with band energies (6 atoms, 288 k-points, bands at 404 k-points): 18 s on 16 vCPUs (AMD EPYC).", "Together these used 35 vCPU-minutes."]}}